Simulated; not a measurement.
{"material": "amorphous In₇₈Zn₂₂ oxide", "family": "amorphous oxide semiconductors", "design": {"base": "In", "second": "Zn", "second_percent": 22, "third": null, "third_percent": 0, "fourth": null, "fourth_percent": 0}, "nominal_atomic_percent": {"In": 32.64, "O": 58.16, "Zn": 9.21}, "method": "One cell of this glass, which learned potentials quenched from the melt and DFT then relaxed. One cell's values scatter about the glass's. Springs kept the hot anions from pairing. So fast a quench leaves more disorder than a real glass has, and the composition may really crystallise or unmix. VASP then calculated the cells in r²SCAN+rVV10 at one k-point, without spin. A cell counts as relaxed if no force is over 0.15 eV/Å. A learned potential proposes how the ions follow a strain or a field, and directions in which it slides are pinned. That can leave one cell's modulus a fifth too high. The moduli are Voigt's averages, an upper bound. Neighbours are counted within 1.32 times the cation's usual distance to its three nearest anions, and their means are over the cations. The mean bond length averages each kind of bond's median. The formation energy is from the elements' crystals and molecules, whose runs had their own cutoff and k-meshes, with no correction. The electrons' responses are plain r²SCAN's. ε∞ is from our DFT code, by perturbation theory on a 3×3×3 mesh, with the cells as VASP had relaxed them. The ions' part of κ is VASP's, with Born charges from a finite field at one k-point. The spectrum is VASP's, of independent electrons on a 3×3×3 mesh, with the empty bands raised by HSE06's shift. Tauc's line is fitted where α is 30,000 to 200,000 per cm, and no gap is given where it ends well below the cells' lowest transitions. The index is at 633 nm, from our DFT code's ε∞, with that spectrum's dispersion.", "check_against_measurements": {"summary": "Against measurements on dense films and bulk glasses of oxides and oxynitrides, this method's mean error, and its root-mean-square error in a change, were: density 1% low and 5% (45 cases); Young's modulus 18% low and 21% (29 cases); index 1% high and 3% (34 cases); dielectric constant κ 3% low and 37% (76 cases); Tauc gap 13% low and 23% (31 cases, and 1 with no value). Over amorphous materials of all sorts, they were 1% high and 2% for 50 bond lengths, and 1% high and 13% for 53 coordination numbers. No formation energy or thermal conductivity was compared. Those cases had ε∞ from VASP's finite field at one k-point, so the index and κ with our DFT code's ε∞ haven't been compared with measurements.", "properties": {"density": {"bar": "met", "least_change_taken_as_resolved": "12%"}, "Young's modulus": {"bar": "missed, with an error in a change of 21% (23% among films), against a bar of 11% and 64% for predicting no change", "least_change_taken_as_resolved": "26%"}, "refractive index": {"bar": "missed, with an error in a change of 4.1% among films, against a bar of 3.5% and 19% for predicting no change", "least_change_taken_as_resolved": "7%"}, "dielectric constant κ": {"bar": "missed, with an error in a change of 37% (45% among films), against a bar of 15% and 90% for predicting no change", "least_change_taken_as_resolved": "57%"}, "mean bond length": {"bar": "missed, with an error in a change of 2.7% among films, against a bar of 2% and 22% for predicting no change", "least_change_taken_as_resolved": "4%"}, "mean coordination number": {"bar": "missed, with an error in a change of 13% (15% among films), against a bar of 10% and 69% for predicting no change", "least_change_taken_as_resolved": "17%"}}}, "atoms_in_the_cell": {"In": 32, "O": 57, "Zn": 9}, "density_g_per_cm3": 6.739, "youngs_modulus_gpa": 109.479, "mean_coordination": 5.366, "mean_bond_length_angstrom": 2.139, "formation_energy_ev_per_atom": -1.744, "static_dielectric_constant": 16.304, "refractive_index": 2.231, "bulk_modulus_gpa": 122.585, "shear_modulus_gpa": 40.513, "electronic_dielectric_constant": 4.58, "hse06_gap_between_levels_at_gamma_ev": 2.024, "failures": [], "structure_from_the_learned_potential": {"cubic_cell_side_angstrom": 10.863, "positions_angstrom": {"In": [[2.791, 5.424, 7.591], [5.707, 5.773, 6.143], [6.291, 2.567, 0.564], [5.065, 2.731, 8.086], [10.112, 9.493, 0.02], [3.613, 1.593, 2.005], [7.751, 0.719, 2.818], [8.691, 1.845, 5.687], [10.088, 2.301, 0.269], [5.001, 10.493, 3.934], [4.65, 10.616, 9.358], [7.695, 0.722, 8.655], [2.807, 3.043, 5.216], [8.155, 3.981, 8.471], [1.909, 1.181, 9.685], [4.266, 8.328, 1.531], [5.658, 3.29, 4.29], [2.289, 0.053, 6.69], [2.518, 7.99, 9.564], [10.413, 9.801, 7.61], [5.614, 5.913, 9.665], [4.564, 5.06, 1.928], [10.794, 4.638, 5.764], [8.996, 6.036, 0.371], [2.529, 4.531, 10.585], [4.544, 8.561, 6.939], [7.073, 7.239, 3.633], [7.115, 9.088, 0.496], [7.599, 9.357, 6.094], [8.271, 4.086, 2.806], [0.697, 4.046, 2.6], [2.842, 6.209, 4.169]], "O": [[5.939, 1.406, 9.675], [3.2, 0.412, 0.186], [6.844, 5.707, 7.858], [4.232, 7.121, 8.486], [8.788, 0.147, 6.933], [7.342, 7.195, 10.348], [1.512, 2.13, 2.36], [3.605, 9.734, 5.43], [5.161, 9.122, 10.665], [8.972, 8.259, 7.283], [9.365, 5.655, 9.16], [3.899, 4.312, 3.762], [1.538, 4.61, 4.462], [0.323, 0.417, 0.162], [4.224, 1.67, 4.114], [8.068, 6.085, 2.211], [1.609, 3.78, 7.018], [0.366, 6.462, 6.588], [3.981, 3.283, 0.773], [1.266, 7.499, 3.739], [0.697, 0.721, 8.04], [9.982, 4.254, 1.162], [1.927, 5.402, 1.591], [6.221, 8.766, 2.432], [0.348, 8.603, 9.16], [6.228, 3.869, 2.221], [8.302, 2.182, 1.389], [3.516, 1.298, 8.141], [1.048, 3.06, 9.976], [3.422, 10.01, 2.689], [7.056, 2.432, 7.367], [6.825, 4.18, 10.147], [3.686, 6.511, 6.046], [6.027, 9.975, 7.706], [6.895, 10.672, 4.609], [0.687, 10.084, 2.891], [1.551, 1.43, 5.317], [9.605, 3.362, 6.877], [2.26, 8.431, 0.707], [9.174, 2.237, 9.274], [4.67, 3.738, 6.243], [4.245, 6.29, 0.305], [6.825, 5.253, 4.537], [7.508, 2.488, 4.148], [8.688, 9.97, 1.672], [1.682, 6.058, 9.282], [3.063, 9.568, 8.292], [8.364, 9.954, 9.799], [0.773, 9.451, 5.941], [9.952, 3.862, 3.998], [5.753, 0.917, 1.913], [4.439, 6.889, 3.044], [4.036, 4.357, 8.967], [10.282, 7.611, 0.87], [8.894, 8.285, 4.474], [6.153, 7.848, 5.635], [9.538, 0.682, 4.084]], "Zn": [[1.061, 7.2, 1.754], [0.542, 1.04, 3.708], [10.659, 7.801, 5.304], [9.738, 9.557, 3.307], [1.815, 10.293, 1.329], [10.815, 6.727, 8.476], [2.015, 9.319, 4.151], [0.192, 2.679, 8.06], [8.059, 7.215, 8.531]]}}, "structure_relaxed_by_dft": {"cubic_cell_side_angstrom": 10.844, "positions_angstrom": {"In": [[2.775, 5.406, 7.561], [5.691, 5.772, 6.139], [6.28, 2.569, 0.557], [5.045, 2.733, 8.067], [10.105, 9.465, 0.027], [3.607, 1.588, 2.006], [7.729, 0.712, 2.812], [8.66, 1.835, 5.673], [10.064, 2.293, 0.269], [4.988, 10.477, 3.945], [4.638, 10.602, 9.35], [7.663, 0.703, 8.621], [2.791, 3.022, 5.202], [8.137, 3.968, 8.446], [1.904, 1.176, 9.669], [4.258, 8.323, 1.547], [5.644, 3.292, 4.29], [2.288, 0.047, 6.683], [2.547, 7.965, 9.568], [10.4, 9.783, 7.616], [5.609, 5.915, 9.651], [4.546, 5.059, 1.917], [10.782, 4.633, 5.767], [8.958, 6.01, 0.358], [2.513, 4.513, 10.561], [4.542, 8.549, 6.933], [7.022, 7.234, 3.616], [7.102, 9.075, 0.487], [7.605, 9.331, 6.071], [8.241, 4.1, 2.808], [0.694, 4.048, 2.599], [2.844, 6.197, 4.159]], "O": [[5.924, 1.412, 9.655], [3.209, 0.419, 0.184], [6.841, 5.69, 7.838], [4.246, 7.109, 8.465], [8.785, 0.139, 6.912], [7.332, 7.196, 10.31], [1.507, 2.132, 2.35], [3.609, 9.714, 5.432], [5.143, 9.102, 10.648], [8.986, 8.227, 7.252], [9.353, 5.633, 9.133], [3.878, 4.293, 3.736], [1.535, 4.601, 4.459], [0.325, 0.413, 0.161], [4.223, 1.666, 4.118], [8.009, 6.091, 2.185], [1.603, 3.746, 7.003], [0.427, 6.444, 6.595], [3.964, 3.274, 0.764], [1.257, 7.474, 3.742], [0.695, 0.717, 8.024], [9.966, 4.253, 1.158], [1.944, 5.394, 1.596], [6.205, 8.793, 2.437], [0.376, 8.592, 9.159], [6.206, 3.868, 2.212], [8.285, 2.175, 1.384], [3.506, 1.296, 8.112], [1.033, 3.05, 9.959], [3.404, 10.004, 2.692], [7.028, 2.425, 7.331], [6.837, 4.198, 10.145], [3.67, 6.519, 6.034], [6.038, 9.966, 7.707], [6.881, 10.671, 4.628], [0.675, 10.036, 2.877], [1.561, 1.393, 5.281], [9.567, 3.367, 6.852], [2.259, 8.417, 0.718], [9.144, 2.221, 9.253], [4.642, 3.756, 6.236], [4.238, 6.316, 0.308], [6.803, 5.251, 4.523], [7.492, 2.491, 4.135], [8.673, 9.946, 1.664], [1.698, 6.043, 9.271], [3.06, 9.547, 8.285], [8.365, 9.935, 9.771], [0.789, 9.417, 5.943], [9.924, 3.895, 3.995], [5.74, 0.921, 1.906], [4.468, 6.882, 3.061], [4.033, 4.36, 8.958], [10.261, 7.57, 0.846], [8.867, 8.248, 4.467], [6.137, 7.847, 5.623], [9.514, 0.673, 4.076]], "Zn": [[1.052, 7.188, 1.757], [0.535, 1.017, 3.678], [10.642, 7.774, 5.307], [9.712, 9.521, 3.302], [1.812, 10.274, 1.326], [10.811, 6.718, 8.481], [2.004, 9.299, 4.16], [0.166, 2.667, 8.046], [8.059, 7.187, 8.491]]}}, "run_times": ["melt and quench on the learned potential PET-MAD-S 1.6, 5 runs (98 atoms): 2,101 to 2,844 s each on 16 vCPUs (AMD EPYC, Intel Xeon).", "melt and quench on the learned potential PET-MAD-S 1.6 (98 atoms): 6,493 s on 4 vCPUs (AMD EPYC).", "r²SCAN response to a field in our DFT code, 4 runs (98 atoms): 29 to 30 s each on one H100."]}